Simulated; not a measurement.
{"formula": "W2MoSe4S2", "space_group": "P3m1", "property": "phonon spectrum", "method": {"name": "harmonic phonons by finite displacements in r²SCAN+rVV10", "program": "Our DFT code for the forces and phonopy 4.13 for the interpolation, with our own scripts for the force constants and sums", "known_error": "In our tests of r²SCAN, 11 of 136 crystals with a measured structure had an imaginary mode, and in 7 crystals whose lowest mode was at 20i to 73i cm⁻¹, VASP's lay within 9 cm⁻¹ of it."}, "notes": ["The force constants are from frozen waves at 4 distinct wavevectors, on a superlattice that is at least 6 Å across.", "The LO–TO splitting is from Born charges and ε∞ found by perturbation theory in our DFT code with r²SCAN.", "The zone's boundary is listed only where a wave doubles the cell.", "The dispersion's lines are in the reciprocal axes of the conventional cell, and run from Γ up to the wave that doubles the primitive cell. A point with * is interpolated, which is least sure for the lowest branches, and can make a real mode imaginary. At ζ = 0 the longitudinal modes have their shift for that direction. On a superlattice under 10 Å across, a low mode with * can be off by half or more, as one was in our test of HfVGe.", "A negative frequency is an imaginary one.", "The values leave out spin–orbit coupling.", "The remaining notes are on the crystal's structure and ground state.", "With spin–orbit coupling a gap in r²SCAN+rVV10 is usually too narrow, so it needn't be nearer the real one than the gap without."], "caution": "Some of these results are doubtful; see the notes after them.", "values": {"has_imaginary_modes": true, "most_imaginary_frequency_cm-1": -9, "most_imaginary_at": "A", "highest_frequency_cm-1": 426, "optical_frequencies_at_gamma_cm-1": [4, 4, 21, 21, 31, 37, 171, 171, 176, 176, 247, 251, 251, 254, 287, 287, 291, 291, 313, 342, 342, 359, 419, 425], "frequencies_at_zone_boundary_cm-1": {"A": [-9, -9, 12, 12, 18, 20, 20, 20, 40, 171, 171, 176, 176, 247, 251, 251, 254, 287, 287, 291, 291, 313, 342, 342, 359, 419, 426], "M": [103, 114, 125, 129, 131, 136, 144, 163, 168, 189, 197, 211, 218, 230, 238, 246, 265, 269, 289, 303, 305, 309, 326, 332, 355, 358, 401], "L": [103, 114, 125, 129, 131, 136, 144, 163, 168, 189, 197, 211, 218, 230, 238, 246, 265, 269, 289, 303, 305, 309, 326, 332, 355, 358, 401]}, "dispersion_cm-1": {"(ζ, 0, 0)": {"ζ = 0": [0, 0, 0, 4, 4, 21, 21, 31, 37, 171, 171, 176, 176, 247, 251, 251, 254, 287, 287, 291, 293, 313, 342, 342, 359, 419, 425], "ζ = 1/4*": [71, 79, 80, 86, 86, 89, 103, 124, 125, 180, 187, 200, 207, 227, 230, 249, 271, 288, 290, 298, 305, 316, 333, 335, 348, 390, 410], "ζ = 1/2": [103, 114, 125, 129, 131, 136, 144, 163, 168, 189, 197, 211, 218, 230, 238, 246, 265, 269, 289, 303, 305, 309, 326, 332, 355, 358, 401]}, "(ζ, ζ, 0)": {"ζ = 0": [0, 0, 0, 4, 4, 21, 21, 31, 37, 171, 171, 176, 176, 247, 251, 251, 254, 287, 287, 291, 293, 313, 342, 342, 359, 419, 425], "ζ = 1/3*": [126, 133, 142, 142, 149, 154, 165, 167, 168, 202, 207, 208, 212, 216, 219, 251, 259, 271, 288, 298, 304, 321, 326, 331, 346, 349, 397], "ζ = 1/2": [103, 114, 125, 129, 131, 136, 144, 163, 168, 189, 197, 211, 218, 230, 238, 246, 265, 269, 289, 303, 305, 309, 326, 332, 355, 358, 401]}, "(0, 0, ζ)": {"ζ = 0": [0, 0, 0, 4, 4, 21, 21, 31, 37, 171, 171, 176, 176, 247, 251, 251, 254, 287, 287, 291, 291, 313, 342, 342, 359, 419, 425], "ζ = 1/4*": [-8, -8, 10, 10, 10, 21, 21, 27, 39, 171, 171, 176, 176, 247, 251, 251, 254, 287, 287, 291, 291, 313, 342, 342, 359, 419, 426], "ζ = 1/2": [-9, -9, 12, 12, 18, 20, 20, 20, 40, 171, 171, 176, 176, 247, 251, 251, 254, 287, 287, 291, 291, 313, 342, 342, 359, 419, 426]}}, "density_of_states": {"bin_width_cm-1": 25, "percent_of_modes": [0, 2, 3, 5, 9, 10, 5, 7, 10, 8, 7, 7, 10, 9, 4, 1, 4, 0], "percent_imaginary": "<0.1"}, "mean_frequency_cm-1": null, "zero_point_energy_meV_per_atom": null, "vibrational_entropy_J_per_K_mol_atoms": null, "isochoric_heat_capacity_J_per_K_mol_atoms": null}, "structure": {"cell": {"a": 3.254, "c": 19.983}, "sites": [["W", "1a", 0, 0, 0], ["W", "1a", 0, 0, 0.3498], ["Mo", "1b", "1/3", "2/3", 0.6695], ["Se", "1a", 0, 0, 0.5856], ["Se", "1a", 0, 0, 0.7533], ["Se", "1b", "1/3", "2/3", 0.0842], ["Se", "1b", "1/3", "2/3", 0.9158], ["S", "1b", "1/3", "2/3", 0.273], ["S", "1b", "1/3", "2/3", 0.4266]], "relaxed_in": "r²SCAN+rVV10", "starting_structure": "a calculated one from the Alexandria database"}, "ground_state": {"method": "r²SCAN+rVV10", "program": "our DFT code", "energy_above_hull_meV_per_atom": 21, "magnetic_order": "none"}, "notes_on_the_results": {"notes": ["There are imaginary modes at 1 of the 4 wavevectors that were calculated. The lowest calculated mode is 9i cm⁻¹ at A. It has 50% of its kinetic energy on W and 32% on Se, and moves the atoms mostly perpendicular to c. So the crystal would probably distort at 0 K, unless zero-point motion prevents it. Heat can make such a structure stable, which harmonic phonons can't show.", "The optical frequencies at Γ are without the shift of the longitudinal modes, which takes none above the highest.", "The sums over the modes don't count as values, since they need every mode to be real. With every imaginary mode taken as a real one of the same size, the sums over the zone give a mean frequency of 225 cm⁻¹, a zero-point energy of 41.8 meV per atom, and at 298 K an entropy of 27.2 and a heat capacity of 22.3 J/(K·mol of atoms).", "The remaining notes are on the crystal's structure and ground state.", "At its size, the gap in r²SCAN+rVV10 is typically 20 to 40% too narrow, by our tests, and can be under half the real one."]}, "run_times": {"this_property": ["Our DFT code, r²SCAN+rVV10 single point, 64 runs: from 20 s (9 atoms, 648 k-points) to 3.0 min (18 atoms, 324 k-points) on 16 vCPUs, summing to 1.9 h.", "Our DFT code, r²SCAN DFPT permittivity and Born charges with their ground state (9 atoms, 144 k-points, further k-points of its own for the field's response): 29 s on 16 vCPUs (Intel Xeon).", "phonopy, phonon spectrum and thermal properties from given force constants (9 atoms): 2 s on 4 vCPUs (AMD EPYC).", "phonopy, phonon density of states from given force constants (9 atoms): 2 s on 4 vCPUs (AMD EPYC).", "phonopy, phonon dispersion from given force constants (9 atoms): 2 s on 4 vCPUs (AMD EPYC).", "Together these used 30 vCPU-hours."]}}